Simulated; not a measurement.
{"material": "amorphous Si₃₉Y₃₆Al₂₅ oxynitride with 20% N", "nominal_atomic_percent": {"Al": 9.84, "N": 12.13, "O": 48.52, "Si": 15.35, "Y": 14.17}, "how_its_cells_were_made": "The learned potential PET-MAD-S 1.6 cooled 6 melts of about 100 atoms (starting temperature 3900 to 4400 K) at 85 to 96 K/ps, with its pressure corrected to DFT's, to 45% of their starting temperature, and then to 300 K in a few ps. VASP, in r²SCAN+rVV10 without spin, then relaxed each glass's atoms and volume at 0 K. Springs kept the hot anions from pairing. So fast a quench leaves more disorder than a real glass has, and the composition may really crystallise or unmix.", "cell": "Number 5 of 6. One cell's values scatter about the glass's.", "atoms_in_the_cell": {"Al": 10, "N": 12, "O": 48, "Si": 15, "Y": 14}, "structure": {"method": "A learned potential's quench, last relaxed in r²SCAN+rVV10 by our DFT code.", "cubic_cell_side_angstrom": 10.695, "positions_angstrom": {"Al": [[0.53, 9.4, 3.68], [7.34, 3.35, 4.4], [2.1, 4.06, 6.59], [8.09, 1.59, 0.14], [4.98, 2.44, 6.87], [9.65, 3.81, 5.87], [0.16, 7.59, 1.47], [5.94, 7.87, 6.03], [5.61, 2.01, 9.87], [3.74, 4.16, 9.36]], "N": [[2.25, 9.6, 8.03], [6.64, 7.67, 4.39], [8.88, 2.14, 4.78], [6.79, 2.2, 6.41], [5.79, 2.43, 3.44], [5.99, 10.5, 1.93], [6.44, 8.38, 10.61], [3.87, 1.03, 6.92], [8.35, 10.36, 6.57], [7.49, 4.33, 2.77], [4.59, 5.71, 4.17], [5.2, 0.17, 9.75]], "O": [[8.17, 7.57, 2.03], [2.42, 3.6, 8.27], [10.55, 5.22, 4.64], [9.21, 7.59, 5.96], [2.68, 5.74, 6.21], [8.12, 4.62, 5.42], [2.11, 5.22, 2.94], [4.29, 0.19, 3.99], [4.13, 8.2, 3.18], [8.97, 1.01, 2.15], [0.88, 1.13, 7.56], [10.36, 3.08, 2.59], [9.48, 9.39, 4.2], [6.96, 0.25, 4.35], [2.0, 2.98, 5.21], [0.79, 7.45, 3.93], [8.54, 7.18, 8.64], [6.64, 2.6, 0.7], [2.18, 9.63, 4.35], [0.39, 0.72, 3.66], [0.23, 9.49, 6.26], [7.79, 10.54, 0.06], [1.85, 7.39, 0.96], [1.41, 2.32, 10.44], [2.49, 4.51, 0.16], [9.2, 2.85, 7.41], [6.35, 8.5, 7.6], [0.51, 6.98, 8.43], [4.41, 8.83, 5.68], [9.55, 2.46, 10.63], [7.28, 4.42, 8.2], [0.05, 9.29, 1.97], [1.94, 10.51, 0.04], [5.03, 3.09, 8.54], [4.31, 3.88, 6.02], [3.93, 2.54, 10.53], [5.28, 6.34, 6.76], [10.31, 9.8, 8.85], [10.0, 5.12, 9.85], [0.35, 4.46, 6.89], [10.34, 6.02, 2.19], [2.45, 2.33, 2.11], [5.69, 6.75, 1.93], [7.35, 1.89, 9.11], [4.73, 4.18, 1.76], [7.43, 5.82, 0.18], [4.45, 5.72, 9.73], [10.09, 7.69, 10.61]], "Si": [[5.71, 0.72, 3.31], [3.77, 9.34, 4.26], [7.61, 2.92, 7.82], [9.8, 1.8, 3.38], [7.79, 0.97, 5.65], [0.74, 5.85, 3.42], [0.69, 10.19, 7.71], [9.31, 9.21, 5.81], [5.34, 7.07, 3.51], [2.59, 2.99, 0.67], [6.16, 3.49, 2.09], [9.89, 6.66, 9.35], [6.99, 7.16, 0.97], [6.07, 10.03, 0.28], [4.29, 5.52, 5.79]], "Y": [[9.12, 4.37, 1.13], [0.62, 6.79, 6.3], [0.11, 3.31, 8.89], [3.54, 3.63, 3.65], [2.76, 1.07, 9.1], [4.49, 9.78, 7.74], [8.41, 6.33, 4.05], [0.6, 0.91, 1.26], [8.07, 9.35, 8.79], [6.45, 6.26, 8.82], [3.58, 6.12, 1.18], [2.1, 0.9, 5.6], [8.07, 9.71, 2.52], [1.44, 8.63, 9.89]]}}, "density": {"method": "The volume that VASP's r²SCAN+rVV10 gave after the learned potential's quench.", "known_error": "It was 4% from the measured density (root mean square) in 45 oxide glasses and dense films.", "g_per_cm3": 3.9}, "thermal_conductivity": {"method": "Calculated by the harmonic theory of Allen and Feldman, in r²SCAN+rVV10 without spin, by our plane-wave PAW DFT code. That relaxed the cell's atoms again at its volume, to 0.003 eV/Å, and found its force constants by perturbation theory, at 500 eV and Γ. They were interpolated to 4×4×4 wavevectors, with the long-ranged forces of the Born charges. A mode's diffusivity sums its couplings to the others by the heat flux, and we gave that sum's delta function a Gaussian's standard deviation of 1.4 meV, which is four spacings of the lower half of the modes. The modes have Bose–Einstein statistics, and the structure is frozen at every temperature. Anharmonicity, the long free paths of sound waves, any electrons' heat and a film's interfaces are left out.", "known_error": "It usually reads low, and it failed its check on films. For about 55 bulk oxide glasses at room temperature, it gave a median 0.8 of the measured value, and 0.65 to 1.1 for eight in ten. About a quarter of those were measured as diffusivities, which we multiplied by our own heat capacities. For 19 oxide and nitride films the median was 0.8 too, but that range was 0.5 to 1.6, and it predicted the changes between one laboratory's films no better than assuming none. In–Zn and In–Ga–Zn oxides read 0.45 to 0.75, and no oxide of Hf or Zr could be checked. Other temperatures are nearly unchecked, and the cold values can be much lower still, as Si₃N₄'s was at 100 K.", "at_300_k_w_per_m_k": 0.879, "along_x_y_and_z_at_300_k_w_per_m_k": [0.851, 0.818, 0.968], "by_temperature_w_per_m_k": {"100 K": 0.408, "150 K": 0.587, "200 K": 0.717, "250 K": 0.81, "300 K": 0.879, "400 K": 0.969, "500 K": 1.02, "600 K": 1.05}}, "dielectric_response": {"method": "Perturbation theory in r²SCAN+rVV10 by our DFT code, on a shifted 2×2×2 mesh, with the ions' part from the harmonic modes at Γ. One soft mode can dominate that part in a cell.", "known_error": "These weren't themselves checked against measurements. In 356 oxide cells both constants were a median 2% above those of a method in VASP, whose static constant erred by about 25% against measured oxides. That one was 1.6 to 1.8 times too high for five of nine films with much La or Zr, and only 0.4 to 0.6 of the four highest measured constants, those of Nb₂O₅, SrTa₂O₆, LaLuO₃ and a bismuth borate.", "electronic_dielectric_constant": 3.45, "static_dielectric_constant": 11.8, "mean_born_charges_e": {"Al": 2.81, "N": -2.39, "O": -2.05, "Si": 3.18, "Y": 3.68}}, "run_times": ["r²SCAN+rVV10 relaxation, perturbation theory with a field and Allen–Feldman sums in our DFT code (99 atoms): 473 s on 16 vCPUs (AMD EPYC)."]}